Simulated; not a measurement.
{"formula": "FeGa2S4", "space_group": "I-42m", "property": "altermagnetism and spin splitting", "method": {"name": "r²SCAN", "program": "dft", "known_error": "Its classing of a given order agreed with a second analysis for all 137 antiferromagnets in our tests, so it is as sure as the calculated order and structure."}, "notes": ["These values belong to the calculated collinear order, which may well not be the real one, and another order would have others.", "In the calculated order, spins are opposed in half of the Fe–Fe pairs at 5.18 Å and in half at 6.59 Å. The real crystal's pattern can be another.", "The remaining notes are on the crystal's structure and ground state.", "r²SCAN can choose the wrong magnetic order, or give one to a crystal that really has none."], "caution": "The crystal's structure or ground state is in some doubt; see the notes after the results.", "structure": {"cell": {"a": 5.178, "c": 10.967}, "sites": [["Fe", "2a", 0, 0, 0], ["Ga", "4d", 0, 0.5, 0.25], ["S", "8i", 0.2437, 0.2437, 0.3759]], "relaxed_in": "r²SCAN", "starting_structure": "a calculated one from the Alexandria database"}, "values": {"is_altermagnet": false, "largest_spin_moment_within_a_sphere_μB": 3.26}, "ground_state": {"method": "r²SCAN", "program": "dft", "energy_above_hull_meV_per_atom": 0, "magnetic_order": "antiferromagnetic"}, "notes_on_the_results": {"notes": ["It isn't an altermagnet, since a translation takes one spin's atoms to the other's, which makes the two spins' bands the same at every k-point. None of the orders that were searched is one.", "The remaining notes are on the crystal's structure and ground state.", "Without a U, the gap in r²SCAN of a compound with moments on an open d shell can be several times too narrow."]}}